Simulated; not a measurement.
{"formula": "LaCu2Ga", "space_group": "P6_3/mmc", "property": "Bader charges", "method": {"name": "r²SCAN, with Bader's analysis of the density", "program": "our DFT code", "known_error": "In our tests on over 100 crystals, our DFT code's and VASP's mean charges of an element differed by 0.01 e in the median, and by about 0.3 e at most, in perchlorates, where our DFT code's match a calculation with all the electrons."}, "notes": ["A Bader charge is not an oxidation state: in a salt it's usually smaller, and in an alloy it also counts how the atoms share the space.", "Our own script averages the atoms' charges, and gives any maximum of the density on a bond between two like atoms of a non-metal or metalloid to those atoms.", "Electrons between the atoms, as in an electride, count as an atom's unless the density has a maximum there."], "caution": "The crystal's structure or ground state is in some doubt; see the notes after the results.", "values": {"mean_charges_e": {"La": 1.41, "Cu": -0.54, "Ga": -0.34}, "mean_basin_volumes_Å3": {"La": 24.4, "Cu": 17.0, "Ga": 19.7}}, "structure": {"cell": {"a": 4.225, "c": 10.096}, "sites": [["La", "2c", "1/3", "2/3", 0.25], ["Cu", "4f", "1/3", "2/3", 0.5464], ["Ga", "2a", 0, 0, 0]], "relaxed_in": "r²SCAN", "starting_structure": "a calculated one from the Alexandria database"}, "ground_state": {"method": "r²SCAN", "program": "our DFT code", "energy_above_hull_meV_per_atom": 47, "magnetic_order": "ferromagnetic", "kind_of_order_is_decided_in_this_method": false}, "notes_on_the_results": {"notes": ["The remaining notes are on the crystal's structure and ground state.", "The magnetic order is undecided, since the lowest states are too close to rank with confidence. DFT often gives a metal weak moments that the real one lacks, so this one's may not be real."]}, "run_times": {"this_property": ["Our DFT code, r²SCAN single point with Bader charges (8 atoms, 720 k-points, spin-polarised): 63 s on 4 vCPUs (AMD EPYC)."]}}